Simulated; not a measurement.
{"formula": "Rb2PbO3", "space_group": "Pnma", "property": "point defect", "of": {"defect": "Cl on O's site", "site": ["O", "4c", 0.3376, 0.25, 0.3885]}, "method": {"name": "HSE06 supercell at one k-point, with the atoms held where r²SCAN left them after a search in PBEsol, and corrected for its size", "program": "VASP 6.6.1, with our DFT code for the band gap and the permittivities, and pydefect 0.10.1 for the correction"}, "notes": ["Charges from +1 to −1 were calculated, in a supercell of 48 atoms whose images lie 9.6 Å apart. There, at one mean-value k-point, away from Γ, VASP relaxed eleven defect structures with PBEsol, and then, with r²SCAN, the best at each charge that the defect held. A relaxation stops, often at its first step in the second functional, once it is predicted to gain under 4 meV more in the first or 8 meV in the second, and that gain is counted. One that runs out of steps may have up to 50 meV left. The size correction (after Kumagai and Oba) uses a static permittivity of 7.5 to 12.8 by axis. Of two sites it is on the one that is lowest at a charge of +1, by 0.77 eV in PBEsol. Its other charges were started only there, and on another site its levels may differ.", "VASP then ran HSE06 on three of the defect's structures and on the perfect cell, with the atoms held. Those are the states that were stable in r²SCAN or might become so, and the hybrid hasn't tested any other charge. The valence-band top is the perfect cell's highest level, moved by r²SCAN's step from its k-point to the true top, and the gap of 2.7 eV is HSE06's by our DFT code. These values leave out spin–orbit coupling, which hardly changes the ground state's gap.", "Only the nearest neighbours are listed, so longer bonds may be left out.", "In such a compound of Pb, HSE06's gap may be too wide as well as too narrow, and the levels' depths err with it.", "The remaining notes are on the crystal's structure and ground state.", "The gap in r²SCAN is typically 20 to 30% too narrow, by our tests."], "caution": "Some of these results are doubtful; see the notes after them.", "values": {"host_band_gap_eV": 2.74, "stable_charges": null, "transition_levels": [{"charges": "+1/0", "above_valence_band_eV": null, "below_conduction_band_eV": null}, {"charges": "0/-1", "above_valence_band_eV": null, "below_conduction_band_eV": null}]}, "structure": {"cell": {"a": 6.061, "b": 10.911, "c": 7.392}, "sites": [["Rb", "8d", 0.2346, 0.087, 0.1076], ["Pb", "4c", 0.2657, 0.25, 0.6571], ["O", "4c", 0.3376, 0.25, 0.3885], ["O", "8d", 0.0068, 0.1201, 0.7289]], "relaxed_in": "r²SCAN", "starting_structure": "a measured one from the Crystallography Open Database"}, "ground_state": {"method": "r²SCAN", "program": "our DFT code", "energy_above_hull_meV_per_atom": 0, "magnetic_order": "none"}, "notes_on_the_results": {"notes": ["As the Fermi level rises through the gap, the defect's charge seems to go from +1 to 0, then −1. (+1/0) isn't settled: at a charge of 0, the study in r²SCAN, with self-interaction taken out, traps its electron, and the hybrid binds it less than that study does, and by under 0.6 eV if at all, on a structure from that study. Whatever that state's energy, the charges +1 and −1 cross 2.60 eV above the valence-band top and 0.14 eV below the conduction-band bottom, so the donor level is at least that deep. (0/−1) isn't settled: at a charge of 0, the study in r²SCAN, with self-interaction taken out, traps its electron, and the hybrid binds it less than that study does, and by under 0.6 eV if at all, on a structure from that study. The charge of −1 may not be stable at all, since the state at a charge of 0 may lie lower.", "Counting from the valence-band top, the study from r²SCAN's energies, in the same gap, has (+1/0) at 1.84 eV. That study's energy at a charge of 0 isn't plain r²SCAN's, whose self-interaction tends to spread a carrier. The trapped electron's energy is taken from its orbital, as calculated in the same structure without that carrier. Not all of that study's levels are settled.", "At a charge of +1, it has 1 Pb at 2.53 Å and 4 Rb at 3.10 to 3.32 Å, where O had 1 Pb at 2.03 Å and 4 Rb at 2.80 to 2.99 Å, and lies 0.3 Å off the site. At a charge of −1, it has 4 Rb at 2.91 to 3.06 Å, 1 Pb at 2.99 Å and 2 O at 3.09 to 3.52 Å, where O had 1 Pb at 2.03 Å, 4 Rb at 2.80 to 2.99 Å and 1 O at 3.66 Å, and lies 1.0 Å off the site.", "With self-interaction taken out, the study in r²SCAN traps an electron 0.90 eV from the conduction-band bottom, at a charge of 0. Methods can differ by half an eV or more on such a carrier, even on one structure.", "These further numbers aren't settled. A state at a charge of 0 isn't counted, since a carrier is bound less than in r²SCAN with its self-interaction taken out. If it is counted, then by HSE06's own states, at +1, 0 and −1, (+1/0) lies 0.20 eV below the conduction-band bottom, and (0/−1) lies 0.08 eV below the conduction-band bottom.", "No starting structure put a second electron into the first one's distortion, so a state with two may lie lower than any here, which would deepen its level or add one."], "on_the_method": {"known_error": "Twenty donors' levels were 0.13 eV from measured ones on average, but the eight deeper than 0.1 eV were 0.3 off and the worst 1.2."}}, "run_times": {"this_property": ["Our DFT code, r²SCAN single point (24 atoms, 24 k-points): 15 s on 4 vCPUs (Intel Xeon).", "Our DFT code, HSE06 single point with band energies (24 atoms, 24 k-points, bands at 1 k-point): 97 s on 16 vCPUs (AMD EPYC).", "Our DFT code, r²SCAN single point with band energies (24 atoms, 54 k-points, bands at 4 k-points): 31 s on 4 vCPUs (Intel Xeon).", "Our DFT code, r²SCAN DFPT Γ-point phonons, permittivity and Born charges with their ground state (24 atoms, 36 k-points, further k-points of its own for the field's response): 3.9 min on 16 vCPUs (Intel Xeon).", "pydefect, finite-size charge corrections, 15 runs: 2 to 5 s each on 4 vCPUs (Intel Xeon), summing to 50 s.", "Its runs, timed or not, include those on the perfect crystal, and the semilocal search for the defect's structures."]}}